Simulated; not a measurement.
{"formula": "Cs2Ce2ScS6", "space_group": "C2/m", "property": "Bader charges", "method": {"name": "r²SCAN+rVV10, with Bader's analysis of the density", "program": "our DFT code", "known_error": "In our tests on over 100 crystals, our DFT code's and VASP's mean charges of an element differed by 0.01 e in the median, and by about 0.3 e at most, in perchlorates, where our DFT code's match a calculation with all the electrons."}, "notes": ["A Bader charge is not an oxidation state: in a salt it's usually smaller, and in an alloy it also counts how the atoms share the space.", "Our own script averages the atoms' charges, and gives any maximum of the density on a bond between two like atoms of a non-metal or metalloid to those atoms.", "Electrons between the atoms, as in an electride, count as an atom's unless the density has a maximum there.", "The remaining notes are on the crystal's structure and ground state.", "r²SCAN leaves the 4f electron of trivalent Ce at the Fermi level, which can make an insulator a metal. A partly filled 4f shell has several states in r²SCAN, and a calculation can end in one that is up to 0.1 eV per atom above the lowest.", "r²SCAN+rVV10 can give a metal moments that are too large, or that the real one lacks, and can choose the wrong order."], "caution": "The crystal's structure or ground state is in some doubt; see the notes after the results.", "structure": {"cell": {"a": 6.984, "b": 12.01, "c": 8.465, "beta": 106.11}, "sites": [["Cs", "4g", 0, 0.1684, 0], ["Ce", "4h", 0, 0.3336, 0.5], ["Sc", "2c", 0, 0, 0.5], ["S", "4i", 0.2547, 0, 0.324], ["S", "8j", 0.2186, 0.1588, 0.6771]], "relaxed_in": "r²SCAN+rVV10", "starting_structure": "a calculated one from the Alexandria database"}, "values": {"mean_charges_e": {"Cs": 0.82, "Ce": 1.95, "Sc": 1.89, "S": -1.24}, "mean_basin_volumes_Å3": {"Cs": 37.5, "Ce": 19.2, "Sc": 10.5, "S": 33.2}}, "ground_state": {"method": "r²SCAN+rVV10", "program": "our DFT code", "energy_above_hull_meV_per_atom": 24, "magnetic_order": "ferromagnetic", "kind_of_order_is_decided_in_this_method": false}, "notes_on_the_results": {"notes": ["The basins leave out 5% of the cell, where the density is under 0.001 electrons per bohr³.", "The remaining notes are on the crystal's structure and ground state.", "The magnetic order is undecided, since the lowest states are too close to rank with confidence.", "The ground state's Fermi level lies less than 0.1 eV above a gap of about 1.3 eV, with 1 electron between them for every 11 atoms, and less than 0.1 eV below a gap of about 0.6 eV, with 1 hole between them for every 11 atoms."]}, "run_times": {"this_property": ["Our DFT code, r²SCAN+rVV10 single point with Bader charges (11 atoms, 384 k-points, spin-polarised): 81 s on 16 vCPUs (AMD EPYC)."]}}